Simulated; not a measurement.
{"formula": "BaCl2·H2O", "space_group": "Pnma", "property": "band gap under pressure", "method": {"name": "r²SCAN, from cells of slightly less and more volume with the shape and atoms relaxed, at 0 K", "program": "dft", "known_error": "In our tests of r²SCAN on nine mostly stiff crystals without moments, the gap's dE/d ln V was on average 1.0 eV from the measured one and its dE/dP 7 meV per GPa, though a soft crystal's error per GPa can be many times that."}, "notes": ["The remaining notes are on the crystal's structure and ground state.", "The gap in r²SCAN is typically 20 to 30% too narrow, by our tests."], "caution": "Some of these results are doubtful; see the notes after them.", "structure": {"cell": {"a": 11, "b": 4.515, "c": 9.124}, "sites": [["Ba", "4c", 0.1916, 0.25, 0.1013], ["O", "4c", 0.1535, 0.25, 0.5912], ["H", "4c", 0.0824, 0.25, 0.6551], ["H", "4c", 0.1185, 0.25, 0.494], ["Cl", "4c", 0.3783, 0.25, 0.8297], ["Cl", "4c", 0.3967, 0.25, 0.377]], "relaxed_in": "r²SCAN", "starting_structure": "a calculated one from the Materials Project"}, "values": {"gap_slope_with_pressure_meV_per_GPa": 117, "gap_slope_with_log_volume_eV": -3.58, "least_direct_gap_slope_with_log_volume_eV": -3.58, "hydrostatic_bulk_modulus_GPa": 30.4}, "ground_state": {"method": "r²SCAN", "program": "dft", "energy_above_hull_meV_per_atom": 1, "band_gap_eV": 5.92, "magnetic_order": "none"}, "notes_on_the_results": {"notes": ["With 2% less and more volume (steps of 0.02 in ln V), and the shape and atoms relaxed, the pressure changes by +0.64 and −0.58 GPa, which is a bulk modulus of 30.4 GPa. Each 1% of volume changes a by 0.31%, b by 0.28% and c by 0.41%.", "The r²SCAN gap changes by +71 meV when squeezed and by −72 meV when stretched, so dE/d ln V is −3.58 eV and dE/dP is 117.4 meV per GPa.", "The gap stays direct, so the least direct gap has nearly the same slope.", "Its elastic constants didn't settle whether the structure is mechanically stable, and these results are for it with its symmetry kept."]}, "run_times": {"this_property": ["r²SCAN relaxation in a fixed cell, 6 runs (24 atoms, 84 k-points): from 14 s (3 steps) to 28 s (5 steps) on 16 vCPUs (AMD EPYC), summing to 2.1 min.", "r²SCAN single point with band energies, 3 runs (24 atoms, 24 k-points, bands at 24 k-points): 10 to 11 s each on 16 vCPUs (AMD EPYC), summing to 31 s.", "Together these used 42 vCPU-minutes."]}}